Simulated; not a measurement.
{"property": "formation energy and charge levels of a defect in a 2D semiconductor or insulator", "host": "monolayer MoSe₂ (2H)", "formula": "MoSe2", "defect": "Co on a site of Mo beside an adatom of H", "symbol": "Co_Mo–H_ad", "series": ["Atoms on a site of Mo, beside an adatom of H, in monolayer MoSe₂, with what is put in changing", "Monolayers with Co on the site of a cation beside H as an adatom, with the host changing"], "method": "Plane-wave PAW DFT in our DFT code, on a free-standing monolayer that repeats only in its plane, with no symmetry and no vibrations. r²SCAN+rVV10 made 134 rough relaxations in a cell of 48 sites at one k-point, from different sites, remade bonds, random moves and net spins, and from the lowest neutral shapes among 120 relaxations in a learned potential. The search had no starts from the learned potential PET-MAD. In 3,051 other cases its starts gave a neutral form over 0.1 eV (4% of a typical gap) below the other first starts' in 1.0%, and such a form of another defect in 2.4%. That test covered only neutral states. r²SCAN+rVV10 relaxed the lowest few at each charge in the main cell of 108 sites at Γ, and HSE06, which has no dispersion here, relaxed the lowest few of those, and each charge's shape at the next. r²SCAN+rVV10 also tried HSE06's lowest. rev-vdW-DF2 relaxed only r²SCAN+rVV10's lowest, or failing that HSE06's. Each of these three functionals has its own lattice, which is held. Forces were brought under 0.025 eV/Å. The charges from −2 to +2 were tried. The screened hybrid is a single point on HSE06's structure. It is r²SCAN with a share of exact exchange that follows the sheet's calculated screening, from 6% at short range to 100% at long range. Spin–orbit coupling is only in the values that name it, which are single points with any moment along the normal. Each listed charge's lowest state in the main cell was tested by our DFT code's search for lower electronic states. A charged cell is corrected to a lone defect by our own form of the dielectric-slab correction (after Komsa and others, Phys. Rev. X 4, 031044), with r²SCAN+rVV10's static polarisabilities and the far atoms' potentials.", "lab_check_and_known_error": "This kind missed its lab check for levels, sites and ionisation energies, and passed it for the type of doping. The levels were measured by tunnelling in Mo and W dichalcogenides on substrates, while these sheets are free, and are themselves uncertain by 0.1 to 0.35 eV. With spin–orbit shifts added, HSE06's one-electron levels missed 21 measured depths by 0.30 eV on average (14% of the gap, against a mark of 10%), mostly by being shallower, and ordered 87% of clearly different pairs rightly. Its charge transition levels missed 12 by 0.29 eV (15%), the screened hybrid's by 0.27 (14%), and both ordered only 55% rightly. HSE06 had the measured type of doping in 24 of 26 cases, and the site, shape or spin in 10 of 14, some of them measured on thicker crystals, and two hosts' ionisation energies missed by 3% on average. Before doubtful measurements were set aside those were 25 of 29, 10 of 15 and, for three hosts, 6%. No formation energy was checked against a measurement. In r²SCAN+rVV10, and mostly in Mo and W dichalcogenides, a cell about twice as large moved formation energies and levels by 0.02 eV on average (under 1% of the mean energy or gap), though a shallow carrier's can move by 0.2. In that functional VASP repeated 49 formation energies to 0.02 eV on average (0.7% of their mean size), and 99 levels to under 0.01 eV (0.3% of the gap). In 59 cases from across this kind, a search with three times the starts found an HSE06 state that was over 0.1 eV lower (4% of a typical gap) at 10 of 195 charges, by up to 0.85 eV, though at none in a Mo or W dichalcogenide.", "definitions": "A defect counts as named while its guests stay near their sites and no other atom leaves its own by most of a bond. Other defects of the same atoms, such as swaps, weren't searched in full. Charge transition levels are thermodynamic, between the lowest shapes and spins found at each charge, and include the weakly screened energy of charging a sheet in vacuum. Of the band gaps, only the screened hybrid's and G₀W₀'s have that energy too, so a level just beyond another method's edge (a negative depth) can be inside a free sheet's gap. The screened hybrid's depths can be a few tenths of an eV too large, as its gap is mostly wider than G₀W₀'s and lacks spin–orbit coupling. A substrate or a dielectric would narrow the gap, and make donors and acceptors shallower. A carrier spreads over the cell if its mean weight on the outer half of the atoms is over 60% of that on all. A charge that is only such a carrier isn't counted, and a method that doesn't hold a charge has no value for its levels. A defect that is positive at mid-gap acts as a donor, and one that is negative as an acceptor, while a neutral one may still be a deep trap. There two charges are given where a level lies within 0.1 eV, and a neutral defect's spread carrier counts as given up. The screening length is 2π times the in-plane polarisability. One-electron levels are Kohn–Sham eigenvalues above that method's valence band, aligned by the far atoms with no charge correction. They're among the ten bands on either side of the last filled one, less those that spread over the cell. Without spin or spin–orbit coupling each holds two electrons. HSE06's solid reservoirs have r²SCAN+rVV10's cells, which are scaled to its own minimum unless they hold layers, chains or molecules. In a limit that is rich in one of the host's elements, the monolayer sets the other's, and no further compound is considered. A method in which the monolayer is unstable against its elements has no such limits. Heights count from the bent sheet, and nearest atoms are in Å from the defect's middle, with z along the normal. Moments are Hirshfeld's. A small v is a vacancy.", "notes": ["The functionals differ over magnetic metals, and HSE06 suits them least, so formation energies from metallic Co are less sure, though the levels don't rest on that. In HSE06, r²SCAN+rVV10 and rev-vdW-DF2 that metal has 2.0, 1.7 and 1.6 μB, and a cohesion of 3.2, 4.9 and 5.2 eV an atom.", "Co_Mo–H_ad(+1) has opposed moments in HSE06, which favours them, so it may be a broken-symmetry stand-in for the true spin state. Its largest moment is 1.5 μB there, and 0.4 in r²SCAN+rVV10.", "Co_Mo–H_ad(0) has another spin within 0.05 eV in HSE06, so its spin is undecided.", "Co_Mo–H_ad(-1) has opposed moments in HSE06, which favours them, so it may be a broken-symmetry stand-in for the true spin state. Its largest moment is 1.4 μB there, and 0.5 in r²SCAN+rVV10.", "Co_Mo–H_ad(-2) has opposed moments in HSE06, which favours them, so it may be a broken-symmetry stand-in for the true spin state. Its largest moment is 0.5 μB there, and 0.0 in r²SCAN+rVV10.", "In HSE06 the level to the charge +2 lies well inside the valence band, and isn't listed.", "In the screened hybrid the charge -2 is stable over less than 0.15 eV, which is within the method's error."], "host_values": {"lattice_constants_Å": {"HSE06": [3.281], "r²SCAN+rVV10": [3.304], "rev-vdW-DF2": [3.304]}, "bonds_in_HSE06_Å": {"Mo–Se": [2.51]}, "band_gap_eV": {"HSE06": 1.98, "screened hybrid": 2.44, "r²SCAN+rVV10": 1.57, "rev-vdW-DF2": 1.49, "r²SCAN+rVV10 with spin–orbit coupling": 1.46, "G₀W₀ from r²SCAN, on HSE06's structure": 2.18}, "valence_band_from_the_vacuum_eV": {"HSE06": -5.72, "screened hybrid": -5.99, "r²SCAN+rVV10": -5.58, "rev-vdW-DF2": -5.53, "r²SCAN+rVV10 with spin–orbit coupling": -5.48}, "static_screening_length_in_r²SCAN+rVV10_Å": 49.5, "carriers_trapped_by_the_perfect_sheet": {"about": "In the same cells and methods, the sheet with no defect was searched for a pair of holes or of electrons that traps itself, from joined atoms and broken bonds, and in HSE06 for a single carrier, from a few distortions. A positive depth means that they are lower trapped than in the band, and a negative one that the state is metastable. No barrier to trapping was calculated, and none of this was checked against a measurement.", "states": [{"carriers": "an electron", "structure_in_HSE06": "No bond is made or broken. The largest moment is 0.53 μB, on Mo.", "transition": "(0/-1)", "below_the_conduction_band_eV": {"HSE06": -0.29, "screened hybrid": -0.07}}]}, "formation_energy_eV_per_formula_unit": {"HSE06": -2.31, "r²SCAN+rVV10": -2.05, "rev-vdW-DF2": -1.85}}, "formation_energy_when_neutral_eV": {"from hcp Co, H₂ gas and bcc Mo": {"HSE06": 3.62, "r²SCAN+rVV10": 3.31, "rev-vdW-DF2": 3.16}, "on the two limits": "They are lower bounds, since a guest's own compounds with the host's elements may form first, which can raise them by several eV.", "Mo-rich, with Co from hcp Co and H from H₂ gas": {"HSE06": 3.62, "r²SCAN+rVV10": 3.31, "rev-vdW-DF2": 3.16}, "Se-rich, with Co from hcp Co and H from H₂ gas": {"HSE06": 1.31, "r²SCAN+rVV10": 1.26, "rev-vdW-DF2": 1.31}}, "energy_to_part_it_into_its_two_neutral_defects_eV": {"HSE06": 1.9, "r²SCAN+rVV10": 1.86, "rev-vdW-DF2": 1.81}, "charge_with_the_Fermi_level_at_mid_gap": {"HSE06": "0", "screened hybrid": "0", "r²SCAN+rVV10": "0", "rev-vdW-DF2": "0"}, "charges_stable_within_the_gap": {"HSE06": [1, 0, -1], "screened hybrid": [1, 0, -1, -2]}, "charge_transition_levels": [{"transition": "(+1/0)", "from_the_vacuum_eV": {"HSE06": -5.31, "screened hybrid": -5.41, "r²SCAN+rVV10": -5.38, "rev-vdW-DF2": -5.3, "r²SCAN+rVV10 with spin–orbit coupling": -5.37}, "above_the_valence_band_eV": {"HSE06": 0.41, "screened hybrid": 0.58, "r²SCAN+rVV10": 0.2, "rev-vdW-DF2": 0.23, "r²SCAN+rVV10 with spin–orbit coupling": 0.11}, "below_the_conduction_band_eV": {"HSE06": 1.56, "screened hybrid": 1.86, "r²SCAN+rVV10": 1.37, "rev-vdW-DF2": 1.26, "r²SCAN+rVV10 with spin–orbit coupling": 1.36}}, {"transition": "(0/-1)", "from_the_vacuum_eV": {"HSE06": -4.48, "screened hybrid": -4.38, "r²SCAN+rVV10": -4.43, "rev-vdW-DF2": -4.47, "r²SCAN+rVV10 with spin–orbit coupling": -4.42}, "above_the_valence_band_eV": {"HSE06": 1.24, "screened hybrid": 1.6, "r²SCAN+rVV10": 1.15, "rev-vdW-DF2": 1.07, "r²SCAN+rVV10 with spin–orbit coupling": 1.06}, "below_the_conduction_band_eV": {"HSE06": 0.73, "screened hybrid": 0.83, "r²SCAN+rVV10": 0.42, "rev-vdW-DF2": 0.43, "r²SCAN+rVV10 with spin–orbit coupling": 0.4}}, {"transition": "(-1/-2)", "from_the_vacuum_eV": {"HSE06": -3.61, "screened hybrid": -3.6, "r²SCAN+rVV10": -3.61, "rev-vdW-DF2": -3.63, "r²SCAN+rVV10 with spin–orbit coupling": -3.6}, "above_the_valence_band_eV": {"HSE06": 2.11, "screened hybrid": 2.38, "r²SCAN+rVV10": 1.97, "rev-vdW-DF2": 1.9, "r²SCAN+rVV10 with spin–orbit coupling": 1.88}, "below_the_conduction_band_eV": {"HSE06": -0.13, "screened hybrid": 0.05, "r²SCAN+rVV10": -0.4, "rev-vdW-DF2": -0.41, "r²SCAN+rVV10 with spin–orbit coupling": -0.42}, "notes_on_the_results": {"caution": ["In HSE06 and the screened hybrid the perfect sheet's own level for trapped electrons is deeper than this one or within 0.2 eV of it, so in this step the defect holds them little better, if at all."]}}], "agreement_of_the_methods": "HSE06, r²SCAN+rVV10 and rev-vdW-DF2 agree on the sign of the formation energy from the elements, and span 0.46 eV, or 13% of the largest. HSE06, screened hybrid, r²SCAN+rVV10 and rev-vdW-DF2 agree on its charge at mid-gap. From the vacuum, the 4 functionals' (+1/0) levels span 0.11 eV, or 6% of HSE06's gap. From the vacuum, the 4 functionals' (0/-1) levels span 0.10 eV, or 5% of HSE06's gap. From the vacuum, the 4 functionals' (-1/-2) levels span 0.03 eV, or 2% of HSE06's gap.", "states": [{"charge": 1, "method": "HSE06", "net_spin_μB": 1, "structure": "One Co lies 0.20 Å along the normal and 0.49 Å sideways from a site of Mo, with 5 Se at 2.32, 2.34, 2.36, 2.40 and 2.48 Å and 3 Mo at 2.91, 2.98 and 3.26 Å. From it, that site's other neighbours are 1 Se at 3.25 Å. One H lies 1.23 Å beyond the sheet's outer plane of atoms, leaning from its nearest atom, with 1 Se at 1.48 Å. The Co and the H are 4.73 Å apart.", "largest_moments_μB": ["Co 1.51", "Mo 0.51", "Mo -0.38", "Mo 0.37", "Mo -0.31", "Mo -0.29", "Mo -0.18"], "Bader_charges_e": ["Co +0.53", "H -0.07"], "one_electron_levels_in_the_gap_eV": {"HSE06": ["0.07: up, filled, 66% on Mo, 31% on Se", "1.10: up, empty, 62% on Mo, 34% on Se", "1.19: up, empty, 57% on Mo, 34% on Se, 8% on Co", "1.52: up, empty, 64% on Se, 24% on Co, 12% on Mo", "1.14: down, empty, 65% on Mo, 29% on Se, 6% on Co", "1.60: down, empty, 58% on Mo, 24% on Se, 18% on Co", "1.82: down, empty, 51% on Mo, 30% on Se, 19% on Co"], "r²SCAN+rVV10 with spin–orbit coupling": ["0.08: filled", "0.57: empty", "0.62: empty", "0.68: empty", "0.98: empty", "1.13: empty"]}, "charge_correction_eV": 0.73, "nearest_atoms": ["Co 1.55 0.84 -0.19", "H -1.55 -0.84 2.97", "Se -0.67 -0.31 1.90", "Se -0.44 -0.16 -1.27", "Se 2.84 -0.30 -1.74", "Se 1.08 2.48 1.50", "Se 2.74 -0.22 1.53", "Se 1.09 2.61 -1.68", "Se -2.25 -3.17 1.75", "Se -3.95 -0.28 1.76", "Mo 4.45 0.65 -0.07", "Mo 2.73 3.57 -0.06", "Mo 2.75 -2.18 -0.01", "Mo -0.59 -2.21 0.15", "Mo -2.31 0.69 0.16", "Mo -0.61 3.57 0.00", "Se 4.39 2.59 -1.70", "Se 1.13 -3.12 1.70", "Se 4.37 2.57 1.58", "Se -2.22 2.64 1.72"], "next_states_found": [{"higher_by_eV": {"HSE06": 0.15}, "net_spin_μB": 3, "structure": "One Co lies 0.20 Å along the normal and 0.55 Å sideways from a site of Mo, with 5 Se at 2.33 (×2), 2.36 (×2) and 2.51 Å and 2 Mo at 2.89 Å. From it, that site's other neighbours are 1 Se at 3.30 Å. One H lies 1.24 Å beyond the sheet's outer plane of atoms, leaning from its nearest atom, with 1 Se at 1.48 Å. The Co and the H are 4.77 Å apart."}, {"higher_by_eV": {"HSE06": 0.22}, "net_spin_μB": 1, "structure": "One Co lies 0.20 Å along the normal and 0.51 Å sideways from a site of Mo, with 5 Se at 2.32, 2.35 (×2), 2.42 and 2.47 Å and 3 Mo at 2.91, 2.98 and 3.26 Å. From it, that site's other neighbours are 1 Se at 3.59 Å. One H lies 1.80 Å along the normal and 0.84 Å sideways from a site of Mo, with 1 Se at 1.47 Å. The sheet bends by 0.1 Å across the cell. The Co and the H are 2.44 Å apart. Its moments are opposed (a broken-symmetry state), so this isn't a true gap between multiplets."}]}, {"charge": 0, "method": "HSE06", "net_spin_μB": 2, "structure": "One Co lies 0.22 Å along the normal and 0.53 Å sideways from a site of Mo, with 5 Se at 2.31 (×2), 2.36 (×2) and 2.43 Å and 2 Mo at 2.89 Å. From it, that site's other neighbours are 1 Se at 3.28 Å. One H lies 1.22 Å beyond the sheet's outer plane of atoms, leaning from its nearest atom, with 1 Se at 1.48 Å. The Co and the H are 4.76 Å apart.", "largest_moments_μB": ["Co 0.73", "Mo 0.55", "Mo 0.55", "Mo 0.25", "Mo 0.25", "Mo -0.13", "Mo -0.13"], "Bader_charges_e": ["Co +0.43", "H -0.10"], "one_electron_levels_in_the_gap_eV": {"HSE06": ["0.18: up, filled, 63% on Mo, 33% on Se", "0.33: up, filled, 57% on Mo, 34% on Se, 8% on Co", "1.44: up, empty, 53% on Mo, 35% on Se, 13% on Co", "1.87: up, empty, 77% on Mo, 21% on Se", "1.37 (×2): down, empty, 61% on Mo, 30% on Se, 9% on Co"], "r²SCAN+rVV10 with spin–orbit coupling": ["0.20: filled", "0.33: filled", "0.90 (×2): empty", "1.09: empty", "1.36: empty"]}, "nearest_atoms": ["Co 1.54 0.89 -0.21", "H -1.54 -0.89 2.96", "Se -0.64 -0.37 1.90", "Se -0.38 -0.22 -1.23", "Se 1.08 2.59 -1.71", "Se 2.78 -0.36 -1.71", "Se 1.09 2.45 1.50", "Se 2.67 -0.28 1.50", "Se -2.27 -3.24 1.77", "Se -3.94 -0.34 1.77", "Mo 4.41 0.61 -0.07", "Mo 2.74 3.52 -0.07", "Mo -0.61 -2.30 0.16", "Mo -2.30 0.62 0.16", "Mo -0.59 3.51 -0.01", "Mo 2.75 -2.26 -0.01", "Se 4.38 2.53 -1.71", "Se 4.36 2.51 1.58", "Se 1.14 -3.19 1.71", "Se -2.19 2.58 1.71"], "next_states_found": [{"higher_by_eV": {"HSE06": 0.0}, "net_spin_μB": 0, "structure": "One Co lies 0.22 Å along the normal and 0.54 Å sideways from a site of Mo, with 5 Se at 2.31 (×2), 2.37 (×2) and 2.43 Å and 2 Mo at 2.88 Å. From it, that site's other neighbours are 1 Se at 3.29 Å. One H lies 1.23 Å beyond the sheet's outer plane of atoms, leaning from its nearest atom, with 1 Se at 1.48 Å. The Co and the H are 4.76 Å apart. Its moments are opposed (a broken-symmetry state), so this isn't a true gap between multiplets."}, {"higher_by_eV": {"HSE06": 0.19}, "net_spin_μB": 0, "structure": "One Co lies 0.21 Å along the normal and 0.52 Å sideways from a site of Mo, with 5 Se at 2.28, 2.30, 2.34 and 2.40 (×2) Å and 3 Mo at 2.86, 3.00 and 3.09 Å. From it, that site's other neighbours are 1 Se at 3.25 Å. One H lies 1.20 Å beyond the sheet's outer plane of atoms, leaning from its nearest atom, with 1 Se at 1.48 Å. The Co and the H are 4.72 Å apart."}]}, {"charge": -1, "method": "HSE06", "net_spin_μB": 1, "structure": "One Co lies 0.20 Å along the normal and 0.56 Å sideways from a site of Mo, with 5 Se at 2.29, 2.32, 2.35, 2.38 and 2.47 Å and 3 Mo at 2.86, 2.95 and 3.27 Å. From it, that site's other neighbours are 1 Se at 3.25 Å. One H lies 1.21 Å beyond the sheet's outer plane of atoms, leaning from its nearest atom, with 1 Se at 1.48 Å. The Co and the H are 4.73 Å apart.", "largest_moments_μB": ["Co 1.37", "Mo 0.50", "Mo -0.48", "Mo 0.45", "Mo -0.32", "Mo -0.18", "Se -0.08"], "Bader_charges_e": ["Co +0.52", "H -0.11"], "one_electron_levels_in_the_gap_eV": {"HSE06": ["0.35: up, filled, 65% on Mo, 32% on Se", "0.62: up, filled, 63% on Mo, 31% on Se, 6% on Co", "1.52: up, empty, 47% on Mo, 43% on Se, 11% on Co", "1.93: up, empty, 57% on Se, 25% on Co, 17% on Mo", "0.31: down, filled, 61% on Mo, 29% on Se, 11% on Co", "0.50: down, filled, 62% on Mo, 32% on Se, 5% on Co", "1.94: down, empty, 61% on Mo, 24% on Se, 15% on Co"], "r²SCAN+rVV10 with spin–orbit coupling": ["0.09: filled", "0.43: filled", "0.61 (×2): filled", "1.09: empty", "1.32: empty"]}, "charge_correction_eV": 0.7, "nearest_atoms": ["Co 1.56 0.83 -0.20", "H -1.56 -0.83 2.94", "Se -0.68 -0.31 1.86", "Se -0.44 -0.16 -1.25", "Se 2.79 -0.34 -1.74", "Se 1.02 2.43 1.48", "Se 2.68 -0.24 1.52", "Se 1.02 2.58 -1.67", "Se -2.31 -3.19 1.75", "Se -3.99 -0.30 1.76", "Mo 4.41 0.61 -0.08", "Mo 2.67 3.56 -0.07", "Mo -0.66 -2.25 0.14", "Mo -2.37 0.67 0.15", "Mo 2.70 -2.23 -0.01", "Mo -0.69 3.57 -0.01", "Se 4.32 2.56 -1.70", "Se 4.30 2.54 1.56", "Se 1.08 -3.14 1.70", "Se -2.27 2.62 1.71"], "next_states_found": [{"higher_by_eV": {"HSE06": 0.1}, "net_spin_μB": 3, "structure": "One Co lies 0.19 Å along the normal and 0.53 Å sideways from a site of Mo, with 5 Se at 2.31 (×2), 2.38 (×2) and 2.53 Å and 3 Mo at 2.89, 2.96 and 3.30 Å. From it, that site's other neighbours are 1 Se at 3.24 Å. One H lies 1.22 Å beyond the sheet's outer plane of atoms, leaning from its nearest atom, with 1 Se at 1.48 Å. The Co and the H are 4.71 Å apart."}, {"higher_by_eV": {"HSE06": 0.24}, "net_spin_μB": 1, "structure": "One Co lies 0.21 Å along the normal and 0.59 Å sideways from a site of Mo, with 5 Se at 2.29, 2.32, 2.35, 2.38 and 2.43 Å and 3 Mo at 2.84, 2.91 and 3.28 Å. From it, that site's other neighbours are 1 Se at 3.61 Å. One H lies 1.67 Å along the normal and 0.80 Å sideways from a site of Mo, with 1 Se at 1.48 Å. The sheet bends by 0.1 Å across the cell. The Co and the H are 2.37 Å apart. Its moments are opposed (a broken-symmetry state), so this isn't a true gap between multiplets."}]}, {"charge": -2, "method": "HSE06", "net_spin_μB": 0, "structure": "One Co lies 0.23 Å along the normal and 0.63 Å sideways from a site of Mo, with 5 Se at 2.31 (×2), 2.33 (×2) and 2.41 Å and 2 Mo at 2.83 Å. From it, that site's other neighbours are 1 Se at 3.33 Å. One H lies 1.21 Å beyond the sheet's outer plane of atoms, leaning from its nearest atom, with 1 Se at 1.49 Å. The Co and the H are 4.80 Å apart.", "largest_moments_μB": ["Mo -0.53", "Mo 0.52", "Mo -0.52", "Mo 0.52", "Co 0.26", "Mo -0.06", "Se -0.06"], "Bader_charges_e": ["Co +0.44", "H -0.13"], "one_electron_levels_in_the_gap_eV": {"HSE06": ["0.48: up, filled, 62% on Mo, 33% on Se, 5% on Co", "0.72: up, filled, 61% on Mo, 31% on Se, 7% on Co", "0.68: down, filled, 60% on Mo, 32% on Se, 8% on Co", "0.71: down, filled, 60% on Mo, 34% on Se, 6% on Co"], "r²SCAN+rVV10 with spin–orbit coupling": ["0.14 (×2): filled", "0.68 (×2): filled", "0.82 (×2): filled"]}, "charge_correction_eV": 2.87, "nearest_atoms": ["Co 1.56 0.90 -0.22", "H -1.56 -0.90 2.96", "Se -0.68 -0.39 1.87", "Se -0.36 -0.21 -1.16", "Se 0.99 2.57 -1.71", "Se 2.72 -0.42 -1.71", "Se 1.01 2.41 1.47", "Se 2.59 -0.33 1.47", "Se -4.00 -0.38 1.77", "Se -2.33 -3.28 1.77", "Mo 4.37 0.55 -0.08", "Mo 2.66 3.51 -0.08", "Mo -2.36 0.59 0.17", "Mo -0.68 -2.34 0.16", "Mo -0.69 3.53 -0.02", "Mo 2.71 -2.36 -0.02", "Se 4.30 2.48 -1.71", "Se 4.27 2.47 1.56", "Se -2.27 2.55 1.70", "Se 1.07 -3.24 1.70"], "next_states_found": [{"higher_by_eV": {"HSE06": 0.13}, "net_spin_μB": 2, "structure": "One Co lies 0.21 Å along the normal and 0.54 Å sideways from a site of Mo, with 5 Se at 2.31, 2.33, 2.38 (×2) and 2.54 Å and 3 Mo at 2.91, 2.97 and 3.30 Å. From it, that site's other neighbours are 1 Se at 3.23 Å. One H lies 1.19 Å beyond the sheet's outer plane of atoms, leaning from its nearest atom, with 1 Se at 1.49 Å. The Co and the H are 4.71 Å apart. Its moments are opposed (a broken-symmetry state), so this isn't a true gap between multiplets."}, {"higher_by_eV": {"HSE06": 0.16}, "net_spin_μB": 2, "structure": "One Co lies 0.21 Å along the normal and 0.63 Å sideways from a site of Mo, with 5 Se at 2.31 (×2), 2.33 (×2) and 2.47 Å and 2 Mo at 2.84 Å. From it, that site's other neighbours are 1 Se at 3.34 Å. One H lies 1.23 Å beyond the sheet's outer plane of atoms, leaning from its nearest atom, with 1 Se at 1.49 Å. The Co and the H are 4.82 Å apart. Its moments are opposed (a broken-symmetry state), so this isn't a true gap between multiplets."}]}], "lowest_neutral_shapes_of_the_search": [{"method": "r²SCAN+rVV10, roughly, in the small cell", "above_the_lowest_eV": 0.0, "net_spin_μB": 2, "structure": "One Co lies 0.23 Å along the normal and 0.49 Å sideways from a site of Mo, with 5 Se at 2.31 (×2), 2.36 (×2) and 2.41 Å and 2 Mo at 2.93 Å. From it, that site's other neighbours are 1 Se at 3.27 Å. One H lies 1.21 Å beyond the sheet's outer plane of atoms, leaning from its nearest atom, with 1 Se at 1.48 Å. The Co and the H are 4.75 Å apart."}, {"method": "r²SCAN+rVV10, roughly, in the small cell", "above_the_lowest_eV": 0.13, "net_spin_μB": 0, "structure": "One Co lies 0.22 Å along the normal and 0.52 Å sideways from a site of Mo, with 5 Se at 2.29 (×2), 2.35 and 2.40 (×2) Å and 3 Mo at 2.86, 3.00 and 3.13 Å. From it, that site's other neighbours are 1 Se at 3.27 Å. One H lies 1.21 Å beyond the sheet's outer plane of atoms, leaning from its nearest atom, with 1 Se at 1.48 Å. The Co and the H are 4.75 Å apart."}, {"method": "r²SCAN+rVV10, roughly, in the small cell", "above_the_lowest_eV": 0.2, "net_spin_μB": 2, "structure": "One Co lies 0.23 Å along the normal and 0.52 Å sideways from a site of Mo, with 5 Se at 2.31 (×2), 2.38 (×2) and 2.41 Å and 2 Mo at 2.91 Å. From it, that site's other neighbours are 1 Se at 3.59 Å. One H lies 1.65 Å along the normal and 0.83 Å sideways from a site of Mo, with 1 Se at 1.48 Å. The Co and the H are 2.34 Å apart."}, {"method": "r²SCAN+rVV10, roughly, in the small cell", "above_the_lowest_eV": 0.75, "net_spin_μB": 2, "structure": "One Co lies 0.30 Å along the normal and 0.64 Å sideways from a site of Mo, with 5 Se at 2.32 (×2) and 2.35 (×3) Å and 2 Mo at 2.83 Å. From it, that site's other neighbours are 1 Se at 3.52 Å. One H lies 0.94 Å beyond the sheet's outer plane of atoms, in line with a site of Se along the normal, with 1 Se at 1.50 Å. The Co and the H are 3.24 Å apart."}], "run_times": ["r²SCAN+rVV10 single point in our DFT code (48 atoms): 16 s on 4 vCPUs (AMD EPYC).", "r²SCAN+rVV10 rough relaxations of the search, up to eight in turn, in our DFT code, 23 runs (49 atoms): 122 to 3,252 s each on 4 vCPUs (AMD EPYC 9755).", "relaxations with a learned potential, and not DFT (49 atoms): 3 s on one shared H100.", "r²SCAN+rVV10 single point in our DFT code, 7 runs (108 to 109 atoms): 47 to 273 s each on 16 vCPUs (AMD EPYC, AMD EPYC 9755, Intel Xeon 6975P-C).", "r²SCAN+rVV10 relaxation in our DFT code, 23 runs (109 atoms): 146 to 560 s each on 16 vCPUs (AMD EPYC 9755).", "HSE06 single point in our DFT code (108 atoms): 20 s on one H200.", "HSE06 relaxation in our DFT code, 31 runs (109 atoms): 16 to 63 s each on one H100.", "HSE06 search for a lower electronic state in our DFT code, 5 runs (109 atoms): 115 to 263 s each on one H100.", "r²SCAN+rVV10 search for a lower electronic state in our DFT code, 6 runs (109 atoms): 1,217 to 1,541 s each on 16 vCPUs (AMD EPYC 9755, Intel Xeon 6975P-C).", "screened hybrid single point in our DFT code (108 atoms): 43 s on one H200.", "screened hybrid single point with a search for a lower electronic state in our DFT code, 5 runs (109 atoms): 188 to 233 s each on one H100.", "rev-vdW-DF2 single point in our DFT code (108 atoms): 37 s on 16 vCPUs (AMD EPYC).", "rev-vdW-DF2 relaxation with a search for a lower electronic state in our DFT code, 5 runs (109 atoms): 176 to 563 s each on 16 vCPUs (AMD EPYC 9755, Intel Xeon 6975P-C).", "r²SCAN+rVV10 spin–orbit single point in our DFT code (108 atoms): 20 s on one H200.", "r²SCAN+rVV10 spin–orbit single point with a search for a lower electronic state in our DFT code, 5 runs (109 atoms): 26 to 83 s each on one H100."]}